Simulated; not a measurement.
{"step": "Si–F + H₂O → Si–OH + HF", "site": "a dangling bond on Si, backed by two Si and one O", "place": "0.6 Å into the Si from interface 1, the upper (001) face of Si under SiO₂", "stack": "HfO₂/SiO₂ on Si(001)", "series": ["water at one passivated site (at H102, a dangling bond on Si, backed by two Si and one O) in a stack of HfO₂/SiO₂ on Si(001), by the passivant", "the step X–F + H₂O → X–OH + HF (X is the site's own atom), at the dangling bonds in a stack of HfO₂/SiO₂ on Si(001)", "X–F + H₂O → X–OH + HF (X is the site's own atom), at the dangling bond that H102 leaves in a stack of HfO₂/SiO₂ on Si(001), and in stacks of the same bonding, by the channel's share of Ge"], "model": "The clean cell has 289 atoms and is 10.9 × 10.9 Å in the plane. It repeats 16 Å of Si, 6 Å of amorphous SiO₂, 10 Å of amorphous HfO₂ and 6 Å of amorphous SiO₂, with no vacuum. The cell is a periodic stack of 16 Å of Si(001), at its own r²SCAN lattice in the plane, and 10 Å of amorphous HfO₂, of about 9.5 g/cm³, with 6 Å of amorphous SiO₂ between them on each side. The channel's two faces have 24 Si–O and 4 Si–H bonds, and 2 Si–Si between their own atoms. The film has just enough oxygen to close every shell. The learned potentials NEP89 and PET-MAD melted the film and cooled it over about 160 ps, with restraints that kept the faces' chosen bonds, the layers and a small dipole, and kept it from crystallising. It was chosen from several such quenches for a clean gap and a weak field in the channel, in r²SCAN. r²SCAN made and undid 24 defects in it, to let it settle, and relaxed its atoms and its period. A real interface has many local structures, and this is only one model.", "method": "Plane-wave PAW DFT in our DFT code, with waves that fade out about a cutoff of 510 eV and end at 561, the one k-point (¼, ¼, ¼) and 0.01 eV of Gaussian smearing. A model of springs sketched routes for this step, with its possible partners and the sides from which they meet. A learned potential followed those, and proposed 4 routes. The meta-GGA r²SCAN took a single point at each one's top, and relaxed the ends of the lowest 2, with all atoms free in a fixed lattice. It ran a climbing-image nudged elastic band of five inner images on 2 of them, and the one with about the lowest top is given, with a preference for the named bonds and for low ends. The screened hybrid HSE06 then relaxed that route's ends and band again. The values in the double range-separated hybrid HISS are single points on HSE06's structures. The values in r²SCAN+rVV10 and the GGA RPBE are single points on r²SCAN's structures. The periodic images of each stage's fitted dipole are removed by this study's own model of layered dielectrics. Every functional's start, top and end were solved with a search for lower electronic states. This is one step at one site of one model, and another mechanism can be lower. The energies have no vibrations, tunnelling or temperature.", "known_errors": "Against 10 measured activation energies of H₂'s reaction with dangling bonds and of the H's loss, with zero-point terms, HSE06 was 0.35 eV off on average (16% of their size). That missed our marks, but beat predicting no change between like cases. The others' mean misses were: HISS 0.36 eV (17%), r²SCAN 0.39 eV (18%). At the Si and Ge of a channel, its barriers counted from H₂ in the gas were on average 0.33 eV too low (21%), and its energies to free an H atom 0.48 eV too high (18%). Some of the measured barriers count from H₂ dissolved in the oxide, which could move that first error by 0.1 eV (6%) either way. Those are all in Si, SiGe, SiC or SiO₂, and no other material's, passivant's or step's energy was checked. In 162 cases drawn at random, a wider search from another seed found a top over 0.1 eV lower in r²SCAN for 11, by up to 1.05 eV (65% of its barrier). In 124 cases, VASP's r²SCAN barrier on the same structures differed by 0.01 eV on average (0.9%). A site alone was relaxed once from the clean stack's structure, with no search for lower forms. ", "conventions": "The reaction energy is the end's less the start's. Each is this route's own local minimum, with the reactants or the products side by side, and their lowest form can lie well under it. Atoms keep their numbers in the clean stack, but for added ones and the site's own H, which follow those, and z runs across the layers. Each near atom is given in one periodic image, so a bond may cross the cell's edge. An IAO charge is an atom's charge in our DFT code's intrinsic atomic orbitals.", "bonds_in_HSE06": {"broken": ["Si91–F290", "O291–H293"], "formed": ["Si91–O291", "Hf140–F290", "F290–H293"]}, "barrier_eV": {"HSE06": 1.27, "HISS": 1.37, "r²SCAN": 1.22, "r²SCAN+rVV10": 1.2, "RPBE": 1.08}, "reverse_barrier_eV": {"HSE06": 2.86, "HISS": 3.0, "r²SCAN": 2.76, "r²SCAN+rVV10": 2.72, "RPBE": 2.9}, "reaction_energy_eV": {"HSE06": -1.59, "HISS": -1.63, "r²SCAN": -1.54, "r²SCAN+rVV10": -1.52, "RPBE": -1.82}, "eV over the neutral passivated site alone and H₂O in the gas": {"start": {"HSE06": 1.22, "HISS": 1.19, "r²SCAN": 1.0, "r²SCAN+rVV10": 0.78, "RPBE": 1.81}, "top": {"HSE06": 2.49, "HISS": 2.56, "r²SCAN": 2.22, "r²SCAN+rVV10": 1.98, "RPBE": 2.89}, "end": {"HSE06": -0.37, "HISS": -0.44, "r²SCAN": -0.54, "r²SCAN+rVV10": -0.74, "RPBE": -0.01}}, "agreement_of_the_functionals": {"spread_of_the_barrier": "0.29 eV, or 23% of HSE06's barrier", "all_give_the_reaction_energy_one_sign": true}, "paths": {"HSE06": {"distance_along_it_angstrom": [0.0, 1.9, 3.91, 5.95, 7.94, 9.86, 11.65], "uncorrected_energy_eV": [0.0, 1.27, -0.37, -0.71, -0.99, -1.33, -1.59], "lengths_angstrom": {"Si91–F290": [1.62, 2.1, 3.67, 4.3, 5.25, 6.55, 7.13], "Si91–O291": [3.0, 1.86, 1.68, 1.66, 1.64, 1.64, 1.64], "Hf140–F290": [7.96, 7.57, 6.05, 5.12, 4.11, 2.76, 2.31], "F290–H293": [1.66, 1.25, 0.96, 0.93, 0.94, 0.94, 0.98], "O291–H293": [0.97, 1.08, 1.45, 1.8, 3.16, 4.23, 5.29]}}, "r²SCAN": {"distance_along_it_angstrom": [0.0, 1.89, 3.87, 5.87, 7.69, 9.75, 11.62], "uncorrected_energy_eV": [0.0, 1.22, -0.35, -0.68, -0.88, -1.23, -1.54], "lengths_angstrom": {"Si91–F290": [1.63, 2.11, 3.65, 4.26, 5.1, 6.46, 7.11], "Si91–O291": [3.0, 1.87, 1.68, 1.67, 1.64, 1.64, 1.64], "Hf140–F290": [7.95, 7.53, 6.08, 5.16, 4.26, 2.78, 2.29], "F290–H293": [1.68, 1.27, 0.96, 0.94, 0.94, 0.95, 0.99], "O291–H293": [0.97, 1.08, 1.45, 1.76, 2.98, 4.12, 5.26]}}}, "hydrogen's_vibrations_in_r²SCAN": {"moving_atoms_with_all_others_held": ["H293"], "harmonic_modes_per_cm": {"start": [681, 1197, 3543], "top": [713, 1154, 2138], "end": [785, 955, 2702]}, "note": "The top's unstable mode needs atoms that are held here, so it isn't among these, and the top's zero-point term keeps a mode too many.", "zero_point_energy_to_add_eV": {"barrier": {"H": -0.088, "D": -0.062}, "reverse_barrier": {"H": -0.027, "D": -0.019}, "reaction_energy": {"H": -0.061, "D": -0.043}}}, "rates": {"about": "Estimates as (kT/h) exp(−barrier/kT), with any zero-point term above, and with no entropy or tunnelling. They are for atoms that already lie as at that end, so the supply of a reactant isn't in them. A barrier under 0.15 eV has none, nor has a path with no top between its ends, or an end that is held or that lies over a dip. The isotope ratio is from the harmonic partition functions of the modes above. An error of 0.1 eV is a factor of 18 at 125 °C, and of 6 at 400 °C.", "forward at 125 °C": {"log10_per_second": {"HSE06": -2.0, "HISS": -3.3, "r²SCAN": -1.4, "r²SCAN+rVV10": -1.2, "RPBE": 0.4}, "spread_in_decades": 3.7, "rate_over_that_with_D_for_every_moving_H": 2.1}, "forward at 400 °C": {"log10_per_second": {"HSE06": 4.3, "HISS": 3.5, "r²SCAN": 4.7, "r²SCAN+rVV10": 4.8, "RPBE": 5.7}, "spread_in_decades": 2.2, "rate_over_that_with_D_for_every_moving_H": 1.5}, "reverse at 125 °C": {"log10_per_second": {"HSE06": -22.9, "HISS": -24.7, "r²SCAN": -21.7, "r²SCAN+rVV10": -21.2, "RPBE": -23.4}, "spread_in_decades": 3.5, "rate_over_that_with_D_for_every_moving_H": 1.3}, "reverse at 400 °C": {"log10_per_second": {"HSE06": -8.1, "HISS": -9.1, "r²SCAN": -7.3, "r²SCAN+rVV10": -7.0, "RPBE": -8.4}, "spread_in_decades": 2.1, "rate_over_that_with_D_for_every_moving_H": 1.1}}, "electrons_in_HSE06": {"gap of Si, eV": 1.13, "start": {"iao_charges": {"F290": -0.52, "O291": -0.72, "H292": 0.35, "H293": 0.39, "Si91": 1.07}}, "top": {"iao_charges": {"F290": -0.58, "O291": -0.68, "H292": 0.39, "H293": 0.42, "Si91": 1.07}}, "end": {"iao_charges": {"F290": -0.45, "O291": -0.83, "H292": 0.39, "H293": 0.48, "Si91": 1.06}}}, "ends_in_HSE06": {"start": [{"atom": "F290", "bonds_angstrom": {"Si91": 1.624}}, {"atom": "O291", "bonds_angstrom": {"H292": 0.964, "H293": 0.967}, "bond_angles_degrees": [102.7]}, {"atom": "H292", "bonds_angstrom": {"O291": 0.964}}, {"atom": "H293", "bonds_angstrom": {"O291": 0.967}}, {"atom": "Si91", "bonds_angstrom": {"F290": 1.624, "O97": 1.633, "Si81": 2.285, "Si88": 2.335}, "bond_angles_degrees": [97.4, 106.1, 107.8, 113.2, 114.1, 117.4]}], "end": [{"atom": "F290", "bonds_angstrom": {"H293": 0.977, "Hf140": 2.308}, "bond_angles_degrees": [135.1]}, {"atom": "O291", "bonds_angstrom": {"H292": 0.959, "Si91": 1.637}, "bond_angles_degrees": [118.9]}, {"atom": "H292", "bonds_angstrom": {"O291": 0.959}}, {"atom": "H293", "bonds_angstrom": {"F290": 0.977}}, {"atom": "Si91", "bonds_angstrom": {"O291": 1.637, "O97": 1.661, "Si81": 2.298, "Si88": 2.325}, "bond_angles_degrees": [99.8, 106.2, 108.2, 110.6, 115.6, 116.9]}]}, "near_atoms_in_HSE06_angstrom": {"start": {"H293": [-0.64, 0.72, 0.0], "O291": [-0.96, 1.48, -0.5], "F290": [-0.35, -0.9, -0.18], "H292": [-0.35, 1.5, -1.25], "Si91": [-1.36, -1.36, -1.36], "O103": [1.23, 2.48, 0.52], "O129": [-2.17, -0.38, 1.75], "O205": [-1.07, 1.99, 2.04], "O97": [-2.44, -2.37, -0.67], "O272": [-0.32, -2.4, 1.92], "Si92": [1.94, 2.5, -0.99], "Si175": [-2.49, 1.2, 1.98], "Si275": [-0.1, 3.07, 1.32], "Si81": [0.18, -2.41, -2.68], "Si217": [-1.77, -1.82, 2.41], "Si88": [-2.55, 0.42, -2.3], "O101": [1.63, -3.01, 0.15], "Si119": [1.19, -2.98, 1.71], "O107": [-3.42, 1.73, 0.75], "O100": [-1.04, 4.04, 0.4], "Si83": [0.3, 3.29, -2.51], "Si75": [-1.17, 1.8, -3.68], "Si96": [-4.03, 1.45, -0.76], "O214": [0.56, 3.92, 2.54], "Si94": [-3.61, -3.46, -1.1], "Si89": [-0.84, 4.74, -1.07], "Si254": [0.68, 5.33, 3.3], "O173": [2.76, 1.91, 5.66], "O241": [1.56, 5.19, 4.65], "Hf140": [4.6, 2.48, 5.06], "O201": [5.29, 3.76, 3.75]}, "top, those over 0.1 Å from the start": {"H293": [0.0, 0.0, 0.0], "O291": [-0.8, 0.55, -0.47], "F290": [0.28, -1.22, 0.06], "H292": [-0.54, 1.23, -1.11], "Si91": [-1.33, -1.03, -1.29], "O103": [1.13, 2.37, 0.44], "O129": [-2.08, -0.45, 1.75], "O97": [-2.36, -2.13, -0.57], "O272": [-0.32, -2.58, 2.01], "Si175": [-2.42, 1.12, 1.94], "Si81": [0.19, -2.27, -2.52], "Si88": [-2.69, 0.44, -2.47], "O101": [1.78, -3.25, 0.26], "O107": [-3.32, 1.67, 0.68], "O100": [-1.06, 3.92, 0.33], "Si94": [-3.49, -3.26, -1.04], "O241": [1.54, 5.06, 4.72]}, "end, those over 0.1 Å from the start": {"H293": [2.13, 3.02, 2.98], "O291": [-0.19, -0.48, -0.23], "F290": [2.93, 2.51, 3.18], "H292": [-0.52, -0.08, 0.57], "Si91": [-1.26, -1.17, -1.27], "O103": [1.18, 2.31, 0.45], "O205": [-0.99, 1.94, 1.99], "O97": [-2.34, -2.25, -0.61], "Si92": [1.94, 2.4, -1.04], "Si275": [-0.01, 3.02, 1.3], "Si81": [0.2, -2.34, -2.61], "O107": [-3.3, 1.76, 0.69], "O100": [-0.95, 3.98, 0.39], "O214": [0.8, 3.83, 2.52], "Si94": [-3.47, -3.37, -1.06], "O173": [2.74, 1.89, 5.83], "Hf140": [4.46, 2.49, 4.91]}}, "other_routes_in_r²SCAN": ["Its top lies 0.65 eV under the given one's, and in it O291–H293 doesn't change as named."], "run_times": ["r²SCAN relaxation in our DFT code (289 atoms): 156 s on 16 vCPUs (AMD EPYC).", "r²SCAN single point with a search for lower states in our DFT code, 5 runs (289 to 292 atoms): 184 to 238 s each on 32 vCPUs (AMD EPYC).", "sketches of the reaction's routes from a model of springs: 3 s on 2 vCPUs (AMD EPYC).", "searches for saddles and their ends with a learned potential, and not DFT (292 atoms): 99 s on one shared H100.", "r²SCAN single point in our DFT code, 4 runs (292 atoms): 66 to 101 s each on 16 vCPUs (AMD EPYC).", "r²SCAN relaxation of a reaction's end in our DFT code, 5 runs (289 to 292 atoms): 154 to 354 s each on 16 vCPUs (AMD EPYC).", "r²SCAN elastic band in our DFT code, 2 runs (292 atoms): 1,004 to 1,209 s each on 32 vCPUs (AMD EPYC).", "HSE06 relaxation in our DFT code (289 atoms): 481 s on 32 vCPUs (AMD EPYC).", "HSE06 single point with a search for lower states in our DFT code (289 atoms): 74 s on one H100.", "HSE06 relaxation of a reaction's end in our DFT code (292 atoms): 386 s on 32 vCPUs (AMD EPYC).", "HSE06 relaxation of a reaction's end in our DFT code, 2 runs (289 to 292 atoms): 24 to 27 s each on one H200.", "HSE06 elastic band in our DFT code (292 atoms): 206 s on one H200.", "HSE06 single point with a search for lower states in our DFT code, 4 runs (289 to 292 atoms): 70 to 82 s each on one H200.", "HISS single point with a search for lower states in our DFT code, 4 runs (289 to 292 atoms): 94 to 122 s each on one H200.", "HISS single point with a search for lower states in our DFT code (292 atoms): 117 s on one H100.", "RPBE single point with a search for lower states in our DFT code, 5 runs (289 to 292 atoms): 82 to 128 s each on 32 vCPUs (AMD EPYC, Intel Xeon).", "r²SCAN+rVV10 single point with a search for lower states in our DFT code, 5 runs (289 to 292 atoms): 104 to 326 s each on 32 vCPUs (AMD EPYC, Intel Xeon).", "r²SCAN displacements of hydrogen in our DFT code, 3 runs (292 atoms): 248 to 336 s each on 16 vCPUs (AMD EPYC)."]}